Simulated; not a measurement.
{"formula": "Ni3ZnB", "space_group": "P6_3/mmc", "property": "Bader charges", "method": {"name": "r²SCAN, with Bader's analysis of the density", "program": "our DFT code", "known_error": "In our tests on over 100 crystals, our DFT code's and VASP's mean charges of an element differed by 0.01 e in the median, and by about 0.3 e at most, in perchlorates, where our DFT code's match a calculation with all the electrons."}, "notes": ["A Bader charge is not an oxidation state: in a salt it's usually smaller, and in an alloy it also counts how the atoms share the space.", "Our own script averages the atoms' charges, and gives any maximum of the density on a bond between two like atoms of a non-metal or metalloid to those atoms.", "Electrons between the atoms, as in an electride, count as an atom's unless the density has a maximum there."], "values": {"mean_charges_e": {"Ni": -0.08, "Zn": 0.33, "B": -0.08}, "mean_basin_volumes_Å3": {"Ni": 11.2, "Zn": 11.6, "B": 6.3}}, "structure": {"cell": {"a": 5.277, "c": 4.273}, "sites": [["Ni", "6h", 0.8222, 0.6444, 0.25], ["Zn", "2c", "1/3", "2/3", 0.25], ["B", "2a", 0, 0, 0]], "relaxed_in": "r²SCAN", "starting_structure": "a calculated one from the Alexandria database"}, "ground_state": {"method": "r²SCAN", "program": "our DFT code", "energy_above_hull_meV_per_atom": 121, "magnetic_order": "none"}, "run_times": {"this_property": ["Our DFT code, r²SCAN single point with Bader charges (10 atoms, 1,200 k-points): 45 s on 4 vCPUs (Intel Xeon)."]}}